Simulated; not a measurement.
{"material": "amorphous In₆₄Sn₃₆ oxide", "family": "amorphous oxide semiconductors", "design": {"base": "Sn", "second": "In", "second_percent": 64, "third": null, "third_percent": 0, "fourth": null, "fourth_percent": 0}, "nominal_atomic_percent": {"In": 23.88, "O": 62.69, "Sn": 13.43}, "method": "The learned potential PET-MAD-S 1.6 cooled 6 melts of about 100 atoms (starting temperature 3600 to 4000 K) at 80 to 89 K/ps, with its pressure corrected to DFT's, to 45% of their starting temperature, and then to 300 K in a few ps. r²SCAN+rVV10 then relaxed each glass's atoms and volume at 0 K. Springs kept the hot anions from pairing. So fast a quench leaves more disorder than a real glass has, and the composition may really crystallise or unmix. VASP then calculated the cells in r²SCAN+rVV10 at one k-point, without spin. A cell counts as relaxed if no force is over 0.15 eV/Å. A learned potential proposes how the ions follow a strain or a field, and directions in which it slides are pinned. That can leave one cell's modulus a fifth too high. The moduli are Voigt's averages, an upper bound. Neighbours are counted within 1.32 times the cation's usual distance to its three nearest anions, and their means are over the cations. The mean bond length averages each kind of bond's median. The formation energy is from the elements' crystals and molecules, whose runs had their own cutoff and k-meshes, with no correction. The electrons' responses are plain r²SCAN's. ε∞ is from our DFT code, by perturbation theory on a 3×3×3 mesh, with the cells as VASP had relaxed them. The ions' part of κ is VASP's, with Born charges from a finite field at one k-point. The spectrum is VASP's, of independent electrons on a 3×3×3 mesh, with the empty bands raised by HSE06's shift. Tauc's line is fitted where α is 30,000 to 200,000 per cm, and no gap is given where it ends well below the cells' lowest transitions. The index is at 633 nm, from our DFT code's ε∞, with that spectrum's dispersion.", "check_against_measurements": {"summary": "Against measurements on dense films and bulk glasses of oxides and oxynitrides, this method's mean error, and its root-mean-square error in a change, were: density 1% low and 5% (45 cases); Young's modulus 18% low and 21% (29 cases); index 1% high and 3% (34 cases); dielectric constant κ 3% low and 37% (76 cases); Tauc gap 13% low and 23% (31 cases, and 1 with no value). Over amorphous materials of all sorts, they were 1% high and 2% for 50 bond lengths, and 1% high and 13% for 53 coordination numbers. No formation energy or thermal conductivity was compared. Those cases had ε∞ from VASP's finite field at one k-point, so the index and κ with our DFT code's ε∞ haven't been compared with measurements.", "properties": {"density": {"bar": "met", "least_change_taken_as_resolved": "12%"}, "Young's modulus": {"bar": "missed, with an error in a change of 21% (23% among films), against a bar of 11% and 64% for predicting no change", "least_change_taken_as_resolved": "26%"}, "refractive index": {"bar": "missed, with an error in a change of 4.1% among films, against a bar of 3.5% and 19% for predicting no change", "least_change_taken_as_resolved": "7%"}, "dielectric constant κ": {"bar": "missed, with an error in a change of 37% (45% among films), against a bar of 15% and 90% for predicting no change", "least_change_taken_as_resolved": "57%"}, "mean bond length": {"bar": "missed, with an error in a change of 2.7% among films, against a bar of 2% and 22% for predicting no change", "least_change_taken_as_resolved": "4%"}, "mean coordination number": {"bar": "missed, with an error in a change of 13% (15% among films), against a bar of 10% and 69% for predicting no change", "least_change_taken_as_resolved": "17%"}}}, "density_g_per_cm3": {"mean": 6.727, "standard_error": 0.041, "cells": 6}, "youngs_modulus_gpa": {"mean": 119.078, "standard_error": 2.65, "cells": 6}, "refractive_index": {"mean": 2.178, "standard_error": 0.008, "cells": 4}, "static_dielectric_constant": {"mean": 15.266, "standard_error": 0.368, "cells": 4}, "mean_coordination": {"mean": 5.702, "standard_error": 0.01, "cells": 6}, "mean_bond_length_angstrom": {"mean": 2.122, "standard_error": 0.002, "cells": 6}, "formation_energy_ev_per_atom": {"mean": -1.773, "standard_error": 0.004, "cells": 6}, "reuss_lower_bound_on_youngs_modulus_gpa": 110.553, "neighbours": {"In": {"O": {"number": 5.653, "median_distance_angstrom": 2.157}}, "O": {"In": {"number": 2.153, "median_distance_angstrom": 2.157}, "Sn": {"number": 1.241, "median_distance_angstrom": 2.063}}, "Sn": {"O": {"number": 5.79, "median_distance_angstrom": 2.063}}}, "notes_on_the_results": {"remarks": ["HSE06's highest filled and lowest empty levels at Γ, which may be a defect's, lie 2.18, 2.00, 2.07, 2.26 eV apart in the cells. It puts the six levels on each side of the gap 1.09 eV further apart, on average, than r²SCAN does.", "No Tauc gap is given, since the fitted line ends below the cells' lowest transitions.", "The cells' own indices are 2.155, 2.192, 2.176, 2.187, and those cells' mean density is 6.751 g/cm³."]}, "run_times": ["melt and quench on the learned potential PET-MAD-S 1.6 (99 atoms): 5,874 s on 4 vCPUs (Intel Xeon).", "melt and quench on the learned potential PET-MAD-S 1.6, 2 runs (99 atoms): 2,923 to 5,347 s each on 16 vCPUs (AMD EPYC).", "r²SCAN response to a field in our DFT code, 4 runs (99 to 102 atoms): 30 to 36 s each on one H100."]}